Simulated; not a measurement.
{"formula": "Y3Ni4Si4", "space_group": "Immm", "property": "electric field gradients and quadrupole couplings", "method": {"name": "r²SCAN", "program": "our DFT code", "known_error": "In our tests on 74 crystals, 83 quadrupole couplings of various elements lay typically 10% from the measured ones, and within 25% four times in five, though small ones can be far off."}, "notes": ["The gradients are for atoms at rest. Vzz is the tensor's principal value of largest size. A coupling is the size of eQVzz/h, for the isotope's tabulated quadrupole moment Q (Stone, IAEA, INDC(NDS)-0833, 2021). A site's number counts its element's sites in the structure's order."], "caution": "Some of these results are doubtful; see the notes after them.", "structure": {"cell": {"a": 3.973, "b": 3.99, "c": 22.926}, "sites": [["Y", "2a", 0, 0, 0], ["Y", "4j", 0.5, 0, 0.3512], ["Ni", "4i", 0, 0, 0.2492], ["Ni", "4j", 0.5, 0, 0.0987], ["Si", "4i", 0, 0, 0.4478], ["Si", "4j", 0.5, 0, 0.1983]], "relaxed_in": "r²SCAN", "starting_structure": "a calculated one from the Alexandria database"}, "values": {"sites": {"Y1": {"Vzz_1e21_V_per_m2": 2.21, "asymmetry": 0.24}, "Y2": {"Vzz_1e21_V_per_m2": -1.95, "asymmetry": 0.58}, "Ni1": {"Vzz_1e21_V_per_m2": -0.33, "asymmetry": 0.63, "Vzz_axis": "along b", "isotope": "61Ni", "quadrupole_coupling_size_MHz": 1.3, "highest_NQR_line_MHz": 0.694}, "Ni2": {"Vzz_1e21_V_per_m2": 3.92, "asymmetry": 0.82, "Vzz_axis": "along a", "isotope": "61Ni", "quadrupole_coupling_size_MHz": 15.4, "highest_NQR_line_MHz": 8.49}, "Si1": {"Vzz_1e21_V_per_m2": -2.64, "asymmetry": 0.36}, "Si2": {"Vzz_1e21_V_per_m2": 0.49, "asymmetry": 0.59}}}, "ground_state": {"method": "r²SCAN", "program": "our DFT code", "energy_above_hull_meV_per_atom": 0, "magnetic_order": "none"}, "notes_on_the_results": {"notes": ["By Löwdin's projections, Ni1's d orbitals hold 8.89 electrons, and dxy + dx²−y² − (dxz + dyz)/2 − dz² is +0.01, with z along the axis of Vzz; Ni2's d orbitals hold 8.89 electrons, and dxy + dx²−y² − (dxz + dyz)/2 − dz² is −0.12, with z along the axis of Vzz. These counts move charge from anions to cations, so they compare only between sites with like neighbours, and to about 0.03 electron. A positive imbalance makes Vzz more positive, but uneven p orbitals, which aren't counted, often outweigh it.", "The gradient at Ni1 and Ni2 is less sure than the known error says. In our repeats of gradients over 0.3 × 10²¹ V/m² that passed our other checks, our DFT code's and VASP's sizes differed by over a quarter at 17 of 48 sites of Ni and 12 of 44 of Ir, against 4% of all others.", "At Y1, Y2, Si1 and Si2, a coarser mesh of k-points may change the gradient by up to a quarter, or by 0.04 × 10²¹ V/m² where it is small.", "Where the asymmetry is near 1, Vzz's sign and axis say little."]}, "run_times": {"this_property": ["Our DFT code, r²SCAN single point with electric field gradients, 2 runs (11 atoms): 11 s (560 k-points) and 19 s (1,024 k-points) on 16 vCPUs (AMD EPYC).", "Our DFT code, r²SCAN single point (11 atoms, 560 k-points): 13 s on 16 vCPUs (AMD EPYC).", "Together these used 11 vCPU-minutes."]}}